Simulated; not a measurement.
{"formula": "Y2(CO3)2(C2O4)·2H2O", "space_group": "Cmcm", "property": "refractive index and optical absorption", "method": {"name": "r²SCAN+rVV10 by independent particles, moved to HSE06's gap, without excitons, local fields, phonons or spin–orbit coupling", "program": "dft", "known_error": "In our tests on 54 crystals with direct gaps over 1.2 eV, it missed the refractive index measured below the gap by 3% on average, while Abbe numbers were about a quarter too high, and absorption near the edge was often only half the measured."}, "notes": ["The remaining notes are on the crystal's structure and ground state.", "The gap in r²SCAN+rVV10 is typically 20 to 30% too narrow, by our tests."], "structure": {"cell": {"a": 14.932, "b": 7.771, "c": 9.49}, "sites": [["Y", "8e", 0.2076, 0, 0], ["H", "16h", 0.1001, 0.3954, 0.0042], ["C", "8f", 0, 0.099, 0.0069], ["C", "8g", 0.2241, 0.807, 0.25], ["O", "8e", 0.3638, 0, 0], ["O", "8g", 0.1784, 0.9485, 0.25], ["O", "16h", 0.075, 0.171, 0.0118], ["O", "16h", 0.2468, 0.2548, 0.6309]], "relaxed_in": "r²SCAN+rVV10", "starting_structure": "a measured one from the Crystallography Open Database"}, "values": {"refractive_index_at_long_wavelengths": 1.56, "electronic_permittivity": 2.43, "refractive_index_at_589_nm": 1.57, "refractive_index_at_589_nm_by_polarisation": {"along a": 1.6, "along b": 1.58, "along c": 1.55}, "birefringence_at_long_wavelengths": 0.046, "birefringence_at_589_nm": 0.05, "abbe_number": 57, "onset_of_direct_absorption_at_1_per_μm_eV": 5.94, "onset_above_band_gap_eV": 0.53, "onset_of_direct_absorption_at_10_per_μm_eV": 6.59, "direct_absorption_at_589_nm_per_μm": 0, "efficiency_of_an_ideal_solar_cell_0.5_μm_thick_by_direct_absorption_percent": 0.0}, "ground_state": {"method": "r²SCAN+rVV10", "program": "dft", "energy_above_hull_meV_per_atom": 4, "magnetic_order": "none"}, "notes_on_the_results": {"notes": ["Every transition is moved up by 1.37 eV, which makes the least direct gap 5.41 eV, as in HSE06. That is also its band gap.", "The transition across r²SCAN+rVV10's least direct gap, at Γ, is forbidden or nearly so: its Kane energy 2|p|²/m is under 0.01 eV. The first transition at that point whose mean Kane energy is 1 eV or more lies 1.41 eV higher.", "Direct absorption that is under 1 per μm, but can still matter in a thick piece, begins at the least direct gap of 5.41 eV.", "Some polarisation reaches 1 per μm at 5.74 eV, and at 6.02 eV all of them do, a spread of 0.28 eV. By axis, it is first reached at 5.74 eV along a, 6.02 eV along b and 6.02 eV along c. In between, the strongest absorption falls back to 1.7 per μm, at 5.90 eV.", "Up to 12 eV, the mean ε₂, smoothed by 0.1 eV, has peaks of 0.97 at 6.9 eV, 0.71 at 7.5 eV and 3.4 at 9.6 eV.", "The onsets share the error of HSE06's gap. In our tests on crystals other than halides to which it gave 4 to 6 eV, HSE06 missed 14 measured band gaps by 0.4 eV on average, nearly always too narrow, and 28 edges of absorption by as much, either way.", "The remaining notes are on the crystal's structure and ground state.", "The crystal's relaxation began in space group C222_1 with 44 atoms in the primitive cell, and ended within 0.03 Å of the higher symmetry of space group Cmcm."]}, "run_times": {"this_property": ["HSE06 single point with band energies (44 atoms, 16 k-points, bands at 4 k-points): 58 s on 16 vCPUs (AMD EPYC).", "r²SCAN+rVV10 single point with independent-particle optics (44 atoms, 36 k-points, 256 bands, k·p interpolation between the k-points): 57 s on 16 vCPUs (AMD EPYC).", "r²SCAN+rVV10 single point with independent-particle optics (44 atoms, 36 k-points, 1 k-point for the optics, 93 empty bands): 40 s on 16 vCPUs (AMD EPYC).", "Together these used 41 vCPU-minutes."]}}